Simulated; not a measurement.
{"formula": "SmPSe4", "space_group": "P-1", "property": "refractive index and optical absorption", "method": {"name": "r²SCAN+rVV10 by independent particles, moved to HSE06's gap, without excitons, local fields, phonons or spin–orbit coupling", "program": "our DFT code", "known_error": "We have no test with 4f electrons held in the core, and in our tests on 54 other crystals with direct gaps over 1.2 eV, it missed the refractive index measured below the gap by 3% on average."}, "notes": ["Local fields would lower the index and the absorption most for light polarised perpendicular to its layers. In our tests on four layered semiconductors, that index less the one within the layers was 0.2 to 0.6 too high, so a large birefringence may be half the real one, and a small one many times too small or of the wrong sign. The 4f electrons of Sm are held in the core, so every transition from or to them is missing, and the real crystal can absorb light below these onsets.", "The onsets share the error of HSE06's gap. In our tests on six semiconductors with 4f electrons in the core, HSE06's gap was narrower than the measured one, mostly an edge of absorption, by 0.35 eV on average and by up to 0.6.", "Coordinates of k are in the reciprocal axes of the conventional cell.", "The remaining notes are on the crystal's structure and ground state.", "Sm is calculated as trivalent, with its 4f electrons held in the core, so their moment and levels are left out. Its PAW file is pslibrary's, regenerated with an added f projector that was set by agreement with VASP.", "Sm's empty 4f level may really lie below the conduction band, and narrow the gap.", "The gap in r²SCAN+rVV10 is typically 20 to 30% too narrow, by our tests."], "caution": "Some of these results are doubtful; see the notes after them.", "structure": {"cell": {"a": 6.718, "b": 6.855, "c": 7.23, "alpha": 86.58, "beta": 87.4, "gamma": 84.75}, "sites": [["Sm", "2i", 0.2079, 0.2156, 0.0642], ["P", "2i", 0.302, 0.7592, 0.7919], ["Se", "2i", 0.091, 0.0219, 0.7331], ["Se", "2i", 0.1108, 0.5177, 0.7521], ["Se", "2i", 0.3746, 0.7643, 0.0901], ["Se", "2i", 0.4336, 0.2566, 0.3897]], "relaxed_in": "r²SCAN+rVV10", "starting_structure": "a calculated one from the Open Quantum Materials Database"}, "values": {"refractive_index_at_long_wavelengths": 2.54, "electronic_permittivity": 6.44, "refractive_index_at_589_nm": 2.76, "refractive_index_at_589_nm_by_polarisation": {"at 14° from c": 2.64, "at 7° from b": 2.77, "at 16° from a": 2.87}, "birefringence_at_long_wavelengths": 0.187, "birefringence_at_589_nm": 0.229, "abbe_number": null, "onset_of_direct_absorption_at_1_per_μm_eV": 2.47, "onset_above_band_gap_eV": 0.46, "onset_of_direct_absorption_at_10_per_μm_eV": 3.06, "direct_absorption_at_589_nm_per_μm": 0.52, "efficiency_of_an_ideal_solar_cell_0.5_μm_thick_by_direct_absorption_percent": 14.4}, "ground_state": {"method": "r²SCAN+rVV10", "program": "our DFT code", "energy_above_hull_meV_per_atom": 0, "magnetic_order_without_4f_moments": "none"}, "notes_on_the_results": {"notes": ["Every transition is moved up by 0.53 eV, which makes the least direct gap 2.05 eV, as in HSE06. The band gap in HSE06 is 2.01 eV, and without phonons nothing is absorbed between the two.", "The transition across r²SCAN+rVV10's least direct gap, at a point near k = (0.11, 0, 0.42), is weak: its Kane energy 2|p|²/m is 0.11 eV, as a mean over polarisations. The first transition at that point whose mean Kane energy is 1 eV or more lies 1.00 eV higher.", "Direct absorption that is under 1 per μm, but can still matter in a thick piece, begins at the least direct gap of 2.05 eV.", "Some polarisation reaches 1 per μm at 2.07 eV, and at 2.63 eV all of them do, a spread of 0.55 eV. The first polarisation lies at 42° from b and the last at 26° from c, 84° apart. In between, the strongest absorption falls back to 1.3 per μm, at 2.41 eV.", "Up to 9 eV, the mean ε₂, smoothed by 0.1 eV, has a peak of 9.5 at 6.7 eV.", "Light of 589 nm lies above the direct gap, so the index there is the real part of a complex one, which we haven't tested and which can change fast with the wavelength. The mean index rises by 0.2126 from 656 to 486 nm, for an Abbe number of 8.3, which doesn't count, since the crystal absorbs at or near those wavelengths.", "Sunlight (AM1.5G) offers 14.4 mA/cm² above the band gap of 2.01 eV, of which a film 500 nm thick on a mirror, with no reflection at its front, absorbs 9.2. With only the radiative loss of a perfect absorber with that gap, a film's efficiency would be 14.4%."]}, "run_times": {"this_property": ["Our DFT code, HSE06 single point with band energies (12 atoms, 48 k-points, bands at 6 k-points): 4.0 min on 32 vCPUs (Intel Xeon).", "Our DFT code, r²SCAN+rVV10 single point with independent-particle optics (12 atoms, 48 k-points, 12-point k-mesh for the optics, 150 bands, k·p interpolation between the k-points): 2.1 min on 4 vCPUs (Intel Xeon).", "Our DFT code, r²SCAN+rVV10 single point with independent-particle optics (12 atoms, 48 k-points, 1 k-point for the optics, 33 empty bands): 81 s on 4 vCPUs (Intel Xeon).", "Together these used 2.4 vCPU-hours."]}}